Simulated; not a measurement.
{"fragment": "RuO(CH2CHCH2)", "formula": "RuC3H5O", "face": "Ru(0001)", "about": "Part of a network of reactions for the thermal atomic layer deposition of Ru on itself. The slab was cut from the crystal at rev-vdW-DF2's lattice (a = 2.711, c = 4.276 Å), and is 6.4 Å thick, with its lowest 50% of atoms held. In rev-vdW-DF2's tests of this slab with Cl, CO and an adatom, a finer k-mesh than the energies' moved an energy of adsorption by up to 0.01 eV (0.5%), a wider cell (where the site was the same) by 0.01 eV (0.6%), and more held layers by 0.07 eV (3.3%), where the percentages are of those energies' mean size.", "method": "Plane-wave PAW DFT. rev-vdW-DF2 made the structures and vibrations, from starts that learned potentials proposed, and r²SCAN+rVV10, optB88-vdW and RPBE are single points on those structures. optB88-vdW is close kin to rev-vdW-DF2, so their agreement shows little, and RPBE has no dispersion, so it binds large fragments too weakly. A star marks what is adsorbed. Each fragment is alone in its cell on a clean face, where a film that grows is crowded and rough. Energies are electronic, with no zero-point energy unless they say so. The slab is Ru64, with its lowest 32 atoms held, in a cell of 1.02 nm² by 25 Å, with a dipole correction. Its k-mesh is 2×2 shifted for structures and 3×3 shifted for energies, which are extrapolated from a Gaussian smearing of 0.2 eV. Each energy had a search for lower electronic states. rev-vdW-DF2's also tested for a magnet, and the other methods have spin only where it found one. Free molecules and solids were relaxed in rev-vdW-DF2 too, in cells and meshes of their own, and each method has one cutoff for them and the slab. Atoms count as bonded within 1.22 times the sum of their covalent radii plus 0.1 Å, and hollows of different stacking aren't told apart. Wavenumbers are with the slab held still, so by the reduced mass the stretch of a bond to one of its atoms is too low, by up to about half where that atom is much the lighter.", "search": "The learned potential PET-MAD relaxed 112 starts, which were made by docking it at random sites. It then tried 96 changes to the lowest. Another learned potential relaxed 144 more starts. DFT relaxed 5 of the proposed structures.", "known_errors": ["Against 9 binding energies of H, O and small molecules on Ru, Rh and Ir, derived from measurements, the mean absolute error was 0.33 eV (29% of the mean size) in rev-vdW-DF2, 0.49 (43%) in r²SCAN+rVV10, 0.33 (29%) in optB88-vdW and 0.29 (25%) in RPBE. In rev-vdW-DF2, all of them were too strong. RPBE's error is mostly that of NH₃ and two alkanes, which it binds too weakly or not at all. In rev-vdW-DF2, 7 differences between them of over 0.2 eV (0.61 on average) were 25% off, and 100% had the right sign. So rev-vdW-DF2 missed our pass mark (0.2 eV and 25%, with differences under 50% off and 85% right in sign). Trends between faces are barely tested. No measured case had a halogen, a precursor or a large ligand, or was on Mo or a compound.", "In all 26 whole reactions that were checked against tabulated enthalpies (of metal halides, carbonyls and RuO₄), all four methods put the way from the gaseous precursor to the film too far uphill, by a mean 1.6 to 1.9 eV a molecule (47% to 57% of the mean size). Their spread doesn't show this error, and how it's shared among the steps is unknown.", "A random 75 early fragments were searched again, about three times as hard and from another seed. In rev-vdW-DF2 that found a state over 0.1 eV lower (3% of a mean formation energy) in 6 of them, by at most 0.8 eV. The larger ones among them had had about 50 to 65 starts on PET-MAD, where later ones have 112."], "formation_energy_eV": {"reaction": "Ru(solid) + 3 CH4(g) + H2O(g) → RuO(CH2CHCH2)* + 4.5 H2(g)", "rev-vdW-DF2": 2.68, "r²SCAN+rVV10": 2.78, "optB88-vdW": 2.65, "RPBE": 4.2, "range": "1.55 eV, 50% of their mean size (0.13 eV without RPBE)", "signs": "agree"}, "in_rev-vdW-DF2": {"bonded": "Ru to 4 Ru; C to 3 Ru; C to 1 Ru; O to 1 Ru", "bonds_to_the_slab_Å": {"Ru1–Ru(s)": [2.36, 2.39, 2.82, 3.13], "C2–Ru(s)": [2.25, 2.33, 2.44], "C5–Ru(s)": [2.27], "O10–Ru(s)": [1.98]}, "own_bonds_Å": {"C2–C5": 1.45, "Ru1–C7": 2.08, "C5–C7": 1.46, "Ru1–O10": 1.83}, "bader_charge_e": -0.66, "bader_charges_e": {"Ru1": 0.56, "C2": -0.28, "C5": -0.1, "C7": -0.19, "O10": -0.81}, "work_function_eV": {"clean": 5.3, "with_it": 4.62}, "d_band_centre_of_the_bonded_atoms_when_clean_eV": -1.46, "largest_move_of_a_slab_atom_Å": 0.17, "wavenumbers_cm-1": "74 102 126 168 178 201 218 289 363 378 468 531 629 640 691 789 913 948 1011 1066 1136 1169 1241 1343 1388 2538 2653 2928 2998 3032", "poses_and_their_eV_above_it_on_the_structures_mesh": [["Ru to 4 Ru; C to 3 Ru; C to 1 Ru; O to 1 Ru", 0.0], ["Ru to 4 Ru; C to 1 Ru; C to 3 Ru; O to 1 Ru", 0.01], ["Ru to 4 Ru; C to 1 Ru; C to 3 Ru; H to 1 Ru; O to 1 Ru", 0.05], ["Ru to 3 Ru; O to 2 Ru", 0.16]], "structure_Å": "Ru1 0.00 0.00 1.86; C2 1.26 -3.47 1.78; H3 1.27 -4.58 2.01; H4 2.26 -3.03 2.08; C5 0.14 -2.77 2.39; H6 -0.75 -3.36 2.60; C7 0.33 -1.56 3.20; H8 1.35 -1.41 3.59; H9 -0.44 -1.43 3.97; O10 -0.02 1.83 2.03; Ru(s) 0.00 -2.61 0.14; Ru(s) -1.52 -0.34 0.05; Ru(s) 1.48 -0.31 0.05; Ru(s) -0.02 2.18 0.08; Ru(s) 1.35 -4.97 0.01; Ru(s) 2.73 -2.63 0.02"}, "run_times": ["a search for a fragment's poses with the learned potential PET-MAD (74 atoms): 556 s on 16 vCPUs (Intel Xeon).", "relaxations with a learned potential, and not DFT (74 atoms): 32 s on one shared H100.", "rev-vdW-DF2 relaxation of a slab, 6 runs (64 to 74 atoms): 29 to 333 s each on 16 vCPUs (AMD EPYC).", "rev-vdW-DF2 single point on a slab, with a search for lower electronic states, 3 runs (64 to 74 atoms): 18 to 910 s each on 16 vCPUs (AMD EPYC).", "r²SCAN+rVV10 single point on a slab, with a search for lower electronic states, 2 runs (64 to 74 atoms): 115 to 159 s each on 16 vCPUs (AMD EPYC).", "optB88-vdW single point on a slab, with a search for lower electronic states, 2 runs (64 to 74 atoms): 35 to 67 s each on 16 vCPUs (AMD EPYC).", "RPBE single point on a slab, with a search for lower electronic states, 2 runs (64 to 74 atoms): 31 to 54 s each on 16 vCPUs (AMD EPYC).", "rev-vdW-DF2 force constants of an adsorbate by finite differences in the DFT code, 2 runs (74 atoms): 534 to 586 s each on 16 vCPUs (AMD EPYC)."]}